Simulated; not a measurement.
{"formula": "K2Co(NO2)2Cl2", "space_group": "P-1", "property": "relaxed structure and formation energy", "method": {"name": "r²SCAN+U (U = 2.3 eV on Co)", "program": "dft", "known_error": "On oxides and halides with a U in our tests, it missed measured formation enthalpies by 0.03 eV per atom and volumes by 1% on average. Its competing phases and elements may have used any of our builds. Put on one zero, their energies agreed within 0.13 meV per atom in nine of ten, but about one magnetic run in fifty ended in another state."}, "notes": ["The hull is built from a list of measured and predicted phases of these elements, in the same method. Most of those were relaxed by a learned potential and then loosely by DFT, which in a few left the potential's cell as it was.", "The energies of the metals with a U, and of O₂, F₂ and Cl₂, each have a shift that is fitted to measured formation enthalpies.", "A label such as O1 counts that element's sites, in the structure's order.", "Our list of phases has no other structure of this formula, so none was compared.", "Its gap is called direct or indirect in the zone of the magnetic cell, which is twice as large as the crystal's primitive cell and folds its bands.", "In our tests on oxides, the gap in r²SCAN with a U missed measured ones by 0.5 eV on average, and was about as often too wide as too narrow.", "r²SCAN+U can choose the wrong magnetic order, or give one to a crystal that really has none."], "caution": "Some of these results are doubtful; see the notes after them.", "structure": {"cell": {"a": 4.124, "b": 7.25, "c": 8.18, "alpha": 59.51, "beta": 82.29, "gamma": 76.44}, "sites": [["K", "2i", 0.3857, 0.298, 0.3933], ["Co", "1a", 0, 0, 0], ["N", "2i", 0.3042, 0.2456, 0.8464], ["Cl", "2i", -0.0195, 0.9558, 0.7288], ["O", "2i", 0.1954, 0.4074, 0.6949], ["O", "2i", 0.5703, 0.2514, 0.9013]], "relaxed_in": "r²SCAN+U (U = 2.3 eV on Co)", "before_relaxation": {"source": "a calculated one from the Alexandria database", "space_group": "P-1", "cell": {"a": 4.731, "b": 7, "c": 7.697, "alpha": 65.83, "beta": 73.74, "gamma": 83.71}, "sites": [["K", "2i", 0.2959, 0.335, 0.3406], ["Co", "1a", 0, 0, 0], ["N", "2i", 0.2469, 0.2441, 0.8591], ["Cl", "2i", 0.1321, 0.9213, 0.7325], ["O", "2i", 0.1891, 0.3939, 0.7113], ["O", "2i", 0.4678, 0.259, 0.9123]]}}, "values": {"formation_energy_eV_per_atom": -1.103, "energy_above_hull_meV_per_atom": 134, "band_gap_eV": 2.18, "gap_is_direct": false, "least_direct_gap_eV": 2.3, "density_g_per_cm3": 2.43, "volume_Å3_per_atom": 18.62, "magnetic_order": "antiferromagnetic", "kind_of_order_is_decided_in_this_method": true, "net_moment_μB_per_formula_unit": 0.0, "dimensions_of_bonding": 3, "is_polar": false, "nearest_neighbours_Å": {"N–O": 1.24, "Co–O": 2.12, "Co–Cl": 2.41, "K–O": 2.71}, "neighbours": {"K": "4 O at 2.71 to 2.95 Å and 4 Cl at 3.18 to 3.43 Å", "Co": "2 O at 2.12 Å, 2 N at 2.16 Å and 2 Cl at 2.41 Å [CoO₂N₂Cl₂ octahedron]", "N": "2 O at 1.24 and 1.26 Å (115° apart) and 1 Co at 2.16 Å", "Cl": "1 Co at 2.41 Å and 4 K at 3.18 to 3.43 Å", "O1": "1 N at 1.24 Å and 3 K (1 at 2.71, 1 at 2.81 and 1 at 2.92 Å)", "O2": "1 N at 1.26 Å, 1 Co at 2.12 Å (N–O–Co 127°) and 1 K at 2.95 Å"}, "shortest_distances_of_other_pairs_Å": {"K–N": 3.34, "K–K": 3.67}, "lowest_mixture_of_other_formulas": [{"formula": "KNO3", "space_group": "Pnma", "share_of_atoms": 0.519, "formation_energy_eV_per_atom": -1.148, "structure_is_from": "the Materials Project"}, {"formula": "K2CoCl4", "space_group": "P2_1/c", "share_of_atoms": 0.273, "formation_energy_eV_per_atom": -1.758, "structure_is_from": "the Materials Project"}, {"formula": "Co3O4", "space_group": "Fd-3m", "share_of_atoms": 0.091, "formation_energy_eV_per_atom": -1.309, "structure_is_from": "the Materials Project"}, {"formula": "N2", "share_of_atoms": 0.078}, {"formula": "CoCl2", "space_group": "R-3m", "share_of_atoms": 0.039, "formation_energy_eV_per_atom": -1.074, "structure_is_from": "the Materials Project"}], "energy_above_that_mixture_meV_per_atom": 134}, "notes_on_the_results": {"notes": ["DFT reaches this structure both by itself and after a learned potential has taken the relaxation's first steps. No distortion of lower symmetry was looked for, except any that an order of spins or orbitals brings, so the crystal may be unstable against one.", "The crystal's relaxation moved far from the starting structure.", "The formation energy is relative to bcc K, Co's fitted energy, N₂ molecules, Cl₂'s fitted energy and O₂'s fitted energy.", "Occupations of the d shells' natural orbitals, out of 1 for each spin, with U = 2.3 eV on Co: Co, majority 1.00 × 3, 0.99 × 2 and minority 0.99, 0.97, 0.16, 0.12, 0.04.", "The electrons with a U may settle in several states, and this is the lowest that a search found in this cell."]}, "run_times": {"relaxation_and_ground_state": ["The learned potential PET-OMat, first guess at the structure, which DFT may not use (11 atoms): 12 s on 4 vCPUs (AMD EPYC).", "r²SCAN+U single point, 23 runs (11 atoms): from 10 s (36 k-points, light settings) to 40 s (45 k-points, spin-polarised) on 4 vCPUs (Intel Xeon), summing to 8.4 min.", "r²SCAN+U single point, 42 runs (spin-polarised): from 7 s (22 atoms, 24 k-points, light settings) to 52 s (22 atoms, 120 k-points) on 16 vCPUs, summing to 14 min.", "r²SCAN+U search for the lowest filling of the orbitals, 6 runs (spin-polarised, light settings): from 18 s (22 atoms, 6 k-points) to 2.8 min (11 atoms, 16 k-points) on 4 vCPUs (Intel Xeon), summing to 11 min.", "r²SCAN+U relaxation, 10 runs (spin-polarised): from 11 s (11 atoms, 54 k-points, 2 steps) to 49 s (22 atoms, 3×3×3 k-mesh, 14 steps) on 16 vCPUs (Intel Xeon), summing to 4.0 min.", "r²SCAN+U single point with band energies, 3 runs (22 atoms, 120 k-points, spin-polarised): from 52 s (bands at 30 k-points) to 1.7 min (bands at 126 k-points) on 16 vCPUs (Intel Xeon), summing to 3.7 min.", "Together these used 7.1 vCPU-hours."]}}